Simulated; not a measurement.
{"formula": "HfMo2O8", "space_group": "P-31c", "property": "point defect", "of": {"defect": "Cl on O's site", "site": ["O", "12i", 0.0514, 0.3643, 0.8001]}, "method": {"name": "HSE06 supercell at one k-point, with the atoms held where r²SCAN+rVV10 left them after a search in PBEsol, and corrected for its size", "program": "VASP 6.6.1, with our DFT code for the band gap and the permittivities, and pydefect 0.10.1 for the correction", "known_error": "Twenty donors' levels were 0.13 eV from measured ones on average, but the eight deeper than 0.1 eV were 0.3 off and the worst 1.2."}, "notes": ["Each charge's spin was chosen at a k-point that splits degenerate levels, and in PBEsol unless another came close there, so a higher one may be the true one. Only the nearest neighbours are listed, so longer bonds may be left out.", "In such a compound of Mo, HSE06's gap may be too wide as well as too narrow, and the levels' depths err with it.", "The remaining notes are on the crystal's structure and ground state.", "A real form can lie above another if it is made at high pressure or temperature. DFT can also misrank two forms, as r²SCAN puts rutile above anatase, and hcp Co above bcc.", "In a wide-gap oxide of Ti, V, Nb, Ta, Mo or W, the gap in r²SCAN+rVV10 is typically 0 to 15% below the measured edge of absorption, by our tests."], "caution": "Some of these results are doubtful; see the notes after them.", "structure": {"cell": {"a": 10.069, "c": 11.401}, "sites": [["Hf", "2b", 0, 0, 0], ["Hf", "4f", "1/3", "2/3", 0.0296], ["Mo", "12i", 0.0166, 0.3429, 0.6529], ["O", "12i", 0.0052, 0.1693, 0.1047], ["O", "12i", 0.0514, 0.3643, 0.8001], ["O", "12i", 0.1634, 0.4966, 0.1307], ["O", "12i", 0.1618, 0.5008, 0.5721]], "relaxed_in": "r²SCAN+rVV10", "starting_structure": "a calculated one from the Materials Project"}, "values": {"host_band_gap_eV": 4.67, "stable_charges": null, "transition_levels": [{"charges": "+1/0", "above_valence_band_eV": 3.5, "below_conduction_band_eV": 1.17}, {"charges": "0/-1", "above_valence_band_eV": null, "below_conduction_band_eV": null}]}, "ground_state": {"method": "r²SCAN+rVV10", "program": "our DFT code", "energy_above_hull_meV_per_atom": 22, "magnetic_order": "none"}, "notes_on_the_results": {"notes": ["Charges from +1 to −3 were calculated, in a supercell of 66 atoms whose images lie 10.1 Å apart. There, at one mean-value k-point, away from Γ, VASP relaxed 19 defect structures with PBEsol, and then, with r²SCAN+rVV10, the best at each charge that the defect held. A relaxation stops, often at its first step in the second functional, once it is predicted to gain under 4 meV more in the first or 8 meV in the second, and that gain is counted. One that runs out of steps may have up to 50 meV left. The size correction (after Kumagai and Oba) uses a static permittivity of 7.2 to 13.3 by axis. Of two sites it is on the one that is lowest at a charge of +1, by 0.45 eV in PBEsol. Its other charges were started only there, and on another site its levels may differ. Of the four sites that O has, only three were calculated.", "VASP then ran HSE06 on four of the defect's structures and on the perfect cell, with the atoms held. Those are the states that were stable in r²SCAN or might become so, and the hybrid hasn't tested any other charge. The valence-band top is the perfect cell's highest level, moved by r²SCAN's step from its k-point to the true top, and the gap of 4.7 eV is HSE06's by our DFT code. These values leave out spin–orbit coupling, which narrows the ground state's gap by 0.07 eV.", "The study in r²SCAN has these doubts. A charge more negative than −1 would be unusual for this defect, and isn't counted. Its last electrons may be trapped on the host's atoms beside it. At a charge of −1, but for the move of the conduction-band bottom to HSE06's, electrons are bound hardly more deeply than in the perfect crystal, if at all, and may lie on the host. So that charge isn't counted. Whether a charge more negative than 0 is stable isn't known, since that turns on an energy that this method can't give. The hybrid ran only on its structures, so a level beside a charge of −1 and −2 isn't settled here either.", "As the Fermi level rises through the gap, the defect's charge seems to go from +1 to 0, then −1. (+1/0) lies 3.50 eV above the valence-band top and 1.17 eV below the conduction-band bottom. (0/−1) isn't settled, and came out 4.58 eV above the valence-band top and 0.09 eV below the conduction-band bottom.", "Counting from the valence-band top, the study from r²SCAN+rVV10's energies, in the same gap, has (+1/0) at 3.57 eV; (0/−1) at 4.32 eV; (−1/−2) at 4.50 eV. Not all of that study's levels are settled.", "At a charge of +1, it has 1 Mo at 2.29 Å, where O had 1 Mo at 1.71 Å, and lies 0.6 Å off the site. At a charge of 0, with one unpaired electron and 83% of the atoms' spin on one Mo, it has 1 Mo at 2.32 Å, where O had 1 Mo at 1.71 Å, and lies 0.6 Å off the site. At a charge of −1, with two unpaired electrons and 70% of the atoms' spin on one Mo, it has 1 Mo at 2.31 Å, where O had 1 Mo at 1.71 Å, and lies 0.7 Å off the site.", "At a charge of −1, HSE06 leaves a force of 1.4 eV/Å, net of any in the perfect cell, on an atom, so that state might gain up to some tenths of an eV by relaxing.", "It didn't settle on every site, so a lower one may have been missed.", "The remaining notes are on the crystal's structure and ground state.", "The crystal lies 22 meV per atom above another structure of this formula, one from the Materials Project in space group C2/c."]}, "run_times": {"this_property": ["Our DFT code, r²SCAN single point (66 atoms, 12 k-points): 25 s on 4 vCPUs (AMD EPYC).", "Our DFT code, r²SCAN single point (66 atoms, 4×4×4 k-mesh): 26 s on 16 vCPUs (AMD EPYC).", "Our DFT code, r²SCAN single point with band energies, 3 runs (66 atoms): from 20 s (12 k-points, bands at 10 k-points) to 33 s (12 k-points, bands at 13 k-points) on 16 vCPUs (AMD EPYC), summing to 75 s.", "Our DFT code, HSE06 single point with band energies (66 atoms, 2×2×2 k-mesh, bands at 1 k-point): 5.0 min on 32 vCPUs (AMD EPYC).", "Our DFT code, r²SCAN DFPT Γ-point phonons, permittivity and Born charges with their ground state (66 atoms, 12 k-points, further k-points of its own for the field's response): 7.9 min on 16 vCPUs (AMD EPYC).", "pydefect, finite-size charge corrections, 25 runs: 2 to 3 s each on 4 vCPUs (AMD EPYC), summing to 65 s.", "Its runs, timed or not, include those on the perfect crystal, and the semilocal search for the defect's structures."]}}